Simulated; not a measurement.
{"formula": "CsNaPuBr6", "space_group": "P-31c", "property": "band gap", "method": {"name": "HSE06, without phonons or spin–orbit coupling", "program": "dft", "known_error": "We have no test on such magnets, and in our tests on four magnetic dioxides of actinides HSE06 missed the measured gap by 0.3 eV on average."}, "notes": ["The least direct gap is taken within one spin.", "Spin–orbit coupling, which is left out, splits a partly filled f shell, and may change this gap markedly.", "The remaining notes are on the crystal's structure and ground state.", "A partly filled 5f shell has several states in r²SCAN, and a calculation can end in one that is up to 0.1 eV per atom above the lowest, with another gap and another ranking of the magnetic orders.", "r²SCAN puts the filled 5f levels of plutonium too high and the empty ones too low, so the real gap may be much wider than r²SCAN's, as it was by 1.5 to 2 eV in our tests of three dioxides.", "r²SCAN+rVV10 can choose the wrong magnetic order, or give one to a crystal that really has none."], "caution": "The crystal's structure or ground state is in some doubt; see the notes after the results.", "values": {"band_gap_eV": 2.3, "gap_type": "indirect", "least_direct_gap_eV": 2.34, "least_direct_gap_at": "M", "band_gap_with_spin_orbit_eV": null}, "structure": {"cell": {"a": 7.386, "c": 15.588}, "sites": [["Cs", "2b", 0, 0, 0], ["Na", "2c", "1/3", "2/3", 0.25], ["Pu", "2d", "2/3", "1/3", 0.25], ["Br", "12i", 0.0163, 0.3755, 0.6474]], "relaxed_in": "r²SCAN+rVV10", "starting_structure": "a calculated one from the Alexandria database"}, "ground_state": {"method": "r²SCAN+rVV10", "program": "dft", "energy_above_hull_meV_per_atom": 53, "band_gap_eV": 1.02, "band_gap_with_spin_orbit_eV": 1.13, "magnetic_order": "ferromagnetic", "kind_of_order_is_decided_in_this_method": false}, "notes_on_the_results": {"notes": ["Both edges belong to the majority spin.", "HSE06 with spin–orbit coupling isn't set up here for magnets. The change that the coupling makes in r²SCAN+rVV10 would leave a gap of 2.41 eV, but what it does to this partly filled shell there needn't hold in HSE06.", "The remaining notes are on the crystal's structure and ground state.", "The ground state's moments on plutonium are the spins alone, without the orbital moments that spin–orbit coupling brings. The real moments on plutonium, and their order, may be quite different, or they may vanish.", "The magnetic order is undecided, since the lowest states are too close to rank with confidence.", "A distortion to a lower symmetry strains the crystal by up to 1.7% and shifts atoms by up to 0.06 Å, which is averaged out in the structure that is given."]}, "run_times": {"this_property": ["HSE06 single point with band energies, 2 runs (18 atoms, 12 k-points, bands at 9 k-points, spin-polarised): 21 to 67 min each on 32 vCPUs (Intel Xeon).", "PBEsol+U single point, 2 runs (18 atoms, 4 k-points, spin-polarised): 44 to 80 s each on 4 vCPUs (Intel Xeon).", "PBEsol+U search for the lowest filling of the orbitals (18 atoms, 4 k-points, spin-polarised, light settings): 3.8 min on 4 vCPUs (Intel Xeon).", "Together these used 47 vCPU-hours."]}}